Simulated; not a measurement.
{"formula": "TiRuRh6", "space_group": "P4/mmm", "property": "Mössbauer parameters", "of": {"nucleus": "99Ru"}, "method": {"name": "r²SCAN", "program": "dft", "known_error": "In our tests its isomer shifts missed 11 measured ones by 0.06 mm/s on average, of a range of 1.9."}, "notes": ["The parameters are for atoms at rest. Velocities are for the γ ray of 89.4 keV. The coupling is eQVzz, for the excited level's tabulated quadrupole moment Q of +231 mb (Stone, IAEA, INDC(NDS)-0833, 2021).", "The hyperfine field rests on the calculated magnetic order, leaves out its orbital and dipolar parts, which can be as large, and isn't given as a value. In our tests on two oxides, with parallel spins, it was 0.9 and 2.9 times the measured one.", "The isomer shift is against Ru metal, from the density at the nucleus by a straight line that is fitted to the measured shifts of 11 sites. Four of those are complex ions, which we calculated in salts of our own choice. We haven't compared this nucleus's calculated couplings with measured ones.", "The gradients are those of the magnetic state, whose order, uneven filling of the orbitals or slight distortion can give a site a gradient or an asymmetry that the structure's symmetry forbids.", "The remaining notes are on the crystal's structure and ground state.", "r²SCAN can give a metal moments that are too large, or that the real one lacks, and can choose the wrong order."], "caution": "The crystal's structure or ground state is in some doubt; see the notes after the results.", "structure": {"cell": {"a": 5.388, "c": 3.822}, "sites": [["Ti", "1a", 0, 0, 0], ["Ru", "1c", 0.5, 0.5, 0], ["Rh", "2f", 0, 0.5, 0], ["Rh", "4k", 0.252, 0.252, 0.5]], "relaxed_in": "r²SCAN", "starting_structure": "a calculated one from the Alexandria database"}, "values": {"sites": {"Ru": {"isomer_shift_mm_per_s": -0.05, "quadrupole_coupling_mm_per_s": 0.16, "Vzz_1e21_V_per_m2": 2.01, "asymmetry": 0, "Vzz_axis": "along c", "contact_hyperfine_field_T": null}}}, "ground_state": {"method": "r²SCAN", "program": "dft", "energy_above_hull_meV_per_atom": 50, "magnetic_order": "ferromagnetic"}, "notes_on_the_results": {"notes": ["At Ru the calculation gives a contact hyperfine field of −18.1 T, counted as positive along the crystal's net spin moment.", "By Löwdin's projections, Ru's d orbitals hold 7.13 electrons, and dxy + dx²−y² − (dxz + dyz)/2 − dz² is +0.02, with z along the axis of Vzz. These counts move charge from anions to cations, so they compare only between sites with like neighbours, and to about 0.03 electron. A positive imbalance makes Vzz more positive, but uneven p orbitals, which aren't counted, often outweigh it.", "The remaining notes are on the crystal's structure and ground state.", "The ground state leaves out spin–orbit coupling, which is strong on Ru, and can change or remove the moments, and with them the order and any gap."]}, "run_times": {"this_property": ["r²SCAN single point with electric field gradients, 2 runs (8 atoms, spin-polarised): 37 s (1,584 k-points) and 60 s (3,564 k-points) on 16 vCPUs (AMD EPYC).", "r²SCAN single point (8 atoms, 896 k-points, spin-polarised): 93 s on 4 vCPUs (AMD EPYC).", "Together these used 32 vCPU-minutes."]}}